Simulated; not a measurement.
{"formula": "ScGaO3", "space_group": "R-3", "property": "electronic permittivity and Born charges", "method": {"name": "HSE06 perturbation theory, with the ions held, on the structure from r²SCAN", "program": "dft", "known_error": "In our tests of HSE06 on 19 crystals without moments, the electronic permittivity was typically 2% from the measured one, and at worst 35% too low."}, "notes": ["The indices and the reflectance, at normal incidence, hold well below the gap and above the vibrations, and the polarisability is by Clausius and Mossotti's relation. A single permittivity is a mean over directions, and the single index and the reflectance follow from the mean electronic permittivity. The principal indices are listed lowest first, and the birefringence is their spread.", "Tensors have x along a and y in the plane of a and b, and a Born tensor is that of the atom at its site's listed position, with a row for each direction of the field.", "The structure's stability wasn't tested in HSE06.", "The remaining notes are on the crystal's structure and ground state.", "The gap in r²SCAN is typically 20 to 30% too narrow, by our tests."], "caution": "The crystal's structure or ground state is in some doubt; see the notes after the results.", "values": {"electronic_permittivity": 3.99, "refractive_index": 2.0, "principal_refractive_indices": [1.962, 2.015, 2.015], "birefringence": 0.053, "reflectance_below_the_gap": 0.111, "electronic_polarisability_Å3_per_formula_unit": 6.34, "electronic_permittivity_tensor": [[4.06, 0, 0], [0, 4.06, 0], [0, 0, 3.85]], "born_charges_e": [{"site": "Sc", "mean": 3.76, "tensor": [[3.9, 0.06, 0], [-0.06, 3.9, 0], [0, 0, 3.5]]}, {"site": "Ga", "mean": 3.4, "tensor": [[3.4, -0.08, 0], [0.08, 3.4, 0], [0, 0, 3.39]]}, {"site": "O", "mean": -2.39, "tensor": [[-2.53, 0.17, -0.47], [0.16, -2.34, -0.32], [-0.55, -0.32, -2.29]]}]}, "structure": {"cell": {"a": 5.157, "c": 13.856}, "sites": [["Sc", "6c", 0, 0, 0.141], ["Ga", "6c", 0, 0, 0.3519], ["O", "18f", 0.0158, 0.3099, 0.2529]], "relaxed_in": "r²SCAN", "starting_structure": "a calculated one from the Alexandria database"}, "ground_state": {"method": "r²SCAN", "program": "dft", "energy_above_hull_meV_per_atom": 56, "magnetic_order": "none"}, "notes_on_the_results": {"notes": ["The remaining notes are on the crystal's structure and ground state.", "The crystal lies 56 meV per atom above another structure of this formula, one from the Materials Project in space group P6_3cm."]}, "run_times": {"this_property": ["HSE06 single point (10 atoms, 3×3×3 k-mesh): 4 s on 16 vCPUs (Intel Xeon).", "HSE06 DFPT permittivity and Born charges with their ground state (10 atoms, 3×3×3 k-mesh, further k-points of its own for the field's response): 25 s on 16 vCPUs (Intel Xeon).", "Together these used 7.7 vCPU-minutes."]}}